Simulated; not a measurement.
{"material": "HfN on GaP(001)", "family": "semiconductors under one contact", "design": {"semiconductor": "GaP", "face": "(001)", "contact": "HfN"}, "name": "HfN on GaP(001)", "semiconductor": "GaP", "semiconductor_face": "(001)", "contact": "HfN", "contact_structure": "rock salt", "contact_space_group": "Fm-3m", "spin": "none, so any magnetic order is left out", "terminating_element": null, "segregated_element": null, "method": "Periodic cells of alternating semiconductor and contact, each with two interfaces and its own orientation of the contact, which takes the strain. The learned potential PET-MAD chose each cell's endings and arrangement. Our DFT code then relaxed all but the semiconductor's middle in r²SCAN (PAW, 480 eV). A barrier joins r²SCAN's Fermi level to the bulk's HSE06 band edges through the electrostatic potential in that middle, with spin–orbit coupling in the valence edge. It and the interface energy are means of the cell's two interfaces. The interface energy is against the bulk semiconductor and the strained contact, whose strain energy is the learned potential's, at the chemical potentials given, which are in the middle of any range that is left free, and against the pure element for any added atoms. That with no reservoir has each cell at the potentials that favour it least, of those that the two crystals allow. A relaxation has settled once its forces are under 0.12 eV/Å and the next step promises under 0.03 eV, or once they are under 0.35 eV/Å and two steps have gained under 0.03 eV.", "check_against_measurements": {"summary": "The calculated electron barriers were compared with 84 published values, for cleanly laid metals and a few silicides on 16 semiconductors, and their difference between two semiconductors under one contact was 0.42 eV off (root mean square), or 0.38 eV without two partly finished cases. Diamond, SiC, GaN and ZnO were then set aside, as their barriers had been 0.6 to 1.2 eV off in separate checks of changing the contact, and on the other eleven it was 0.30 eV off, against 0.58 eV for predicting none, with barriers that were 0.16 eV too low on average, and nearly 0.4 eV on ZnS, ZnTe and CdTe. The difference between two contacts on one III–V crystal was worse than predicting none, and so was that between two nitrides or other such compounds on Si or Ge. On Ge, counting a later comparison, six of the seven contacts that were calculated under 0.35 eV measure 0.49 to 0.60. The ordered alloys, InAs, GaSb, AlSb, AlP, BP, BAs, BeTe, CdSe, the polar faces of CdS, compound contacts on any of these but Si and Ge, hole barriers, interface energies and the effect of changing the face are unchecked.", "properties": {"electron barrier": {"bar": "missed, with an error in a change of 0.42 eV, against a bar of 0.40 and 1.50 for predicting no change, once two partly finished cases are counted", "least_change_taken_as_resolved": "0.45 eV"}}, "failed": {"a barrier's change between two contacts on one III–V crystal": "an error in a change of 0.22 eV, against a bar of 0.40 and 0.17 for predicting no change", "a barrier's change between two nitrides or other such compounds on Si or Ge": "an error in a change of 0.36 eV, against a bar of 0.40 and 0.26 for predicting no change"}}, "notes": ["with one cell, the barrier is that of the arrangement found, and another search could give a different one", "every interface is clean and at 0 K; the search lets the outer 3 to 4 Å of each crystal mix, which for a reactive metal can take up most or all of the contact, as that may be only 11 Å thick", "the search is short and can miss the lowest arrangement, and the barriers have no image lowering or band bending", "the k-mesh is shifted to leave out the zone's centre, so states at a band's very edge aren't sampled; a negative barrier means that the Fermi level lies in the band, and its size is rough", "VASP supplied the band edges' small steps from the k-mesh to the true extrema, and the spin–orbit shift"], "caution": "Some of these results are doubtful; see the notes after them.", "electron_barrier_eV": 1.1, "hole_barrier_eV": 1.13, "hse06_band_gap_eV": 2.23, "interface_energy_J_per_m2": 1.27, "interface_energy_with_no_reservoir_J_per_m2": 1.8, "values_are": "means over the cells", "cells_without_a_result": 0, "barrier_standard_error_eV": 0.14, "barrier_standard_error_is": "from the difference between a cell's two interfaces", "chemical_potentials_against_the_elements_eV": {"Ga": -0.53, "P": -0.53, "Hf": -1.88, "N": -1.88}, "cells": [{"contact_face": "(111)", "contact_strains_percent": [2.2, -1.7], "area_angstrom2": 44.6, "formula": "Ga25Hf26N25P27", "electron_barrier_eV": 1.1, "hole_barrier_eV": 1.13, "interface_energy_J_per_m2": 1.27, "rough_electron_barriers_at_the_semiconductors_upper_and_lower_faces_from_the_field_in_its_middle_eV": [1.24, 0.96], "k_mesh": [6, 4, 1], "largest_force_eV_per_angstrom": 0.071, "relaxation_settled": true, "thickest_mixed_layer_angstrom": 0.0, "contact_atoms": 51, "contact_atoms_over_3.6_angstrom_from_the_semiconductors": 34, "structure_from_the_learned_potential": {"lattice_angstrom": [[3.854, 3.854, 0.0], [-7.707, 3.854, 0.0], [2.025, -1.738, 38.25]], "species": ["Hf", "Hf", "Hf", "Hf", "Hf", "N", "N", "N", "N", "N", "Hf", "Hf", "Hf", "Ga", "P", "P", "P", "Ga", "Ga", "Ga", "P", "P", "P", "Ga", "Ga", "Ga", "P", "P", "P", "Ga", "Ga", "Ga", "P", "P", "P", "Ga", "Ga", "Ga", "P", "P", "P", "Ga", "Ga", "Ga", "P", "P", "P", "Ga", "Ga", "Ga", "P", "P", "P", "Ga", "Ga", "Ga", "P", "P", "P", "Ga", "Ga", "Ga", "P", "P", "P", "Hf", "Hf", "Hf", "N", "N", "N", "N", "N", "Hf", "Hf", "Hf", "Hf", "Hf", "N", "N", "N", "N", "N", "Hf", "Hf", "Hf", "Hf", "Hf", "N", "N", "N", "N", "N", "Hf", "Hf", "Hf", "Hf", "Hf", "N", "N", "N", "N", "N"], "cartesian_positions_angstrom": [[-0.276, 2.09, -14.585], [2.805, 2.904, -14.506], [0.535, 5.196, -14.483], [-2.478, 4.554, -14.392], [-5.487, 3.708, -14.378], [-3.082, 6.332, -13.447], [-3.692, 3.19, -13.252], [1.485, 1.638, -13.269], [-0.738, 3.863, -13.207], [-1.52, 0.81, -13.163], [-7.351, 4.042, -12.042], [-2.02, 2.563, -12.002], [0.943, 3.374, -12.002], [-4.685, 3.678, -11.321], [-3.898, 5.806, -10.376], [0.089, 5.477, -10.271], [-0.062, 1.894, -10.139], [-1.993, 5.736, -8.94], [-5.706, 5.835, -8.846], [-1.985, 1.929, -8.74], [-5.763, 3.841, -7.568], [-1.946, 3.882, -7.476], [1.94, 3.847, -7.436], [-3.875, 3.856, -6.126], [0.042, -0.001, -6.128], [-0.01, 3.855, -6.111], [-3.854, 5.781, -4.769], [0.0, 1.927, -4.769], [-3.854, 1.927, -4.769], [-1.927, 1.927, -3.406], [-1.927, 5.781, -3.406], [1.927, 1.927, -3.406], [-1.927, 3.854, -2.044], [-5.781, 3.854, -2.044], [1.927, 3.854, -2.044], [0.0, 0.0, -0.681], [0.0, 3.854, -0.681], [-3.854, 3.854, -0.681], [0.0, 1.927, 0.681], [-3.854, 1.927, 0.681], [-3.854, 5.781, 0.681], [-1.927, 5.781, 2.044], [1.927, 1.927, 2.044], [-1.927, 1.927, 2.044], [-5.781, 3.854, 3.406], [1.927, 3.854, 3.406], [-1.927, 3.854, 3.406], [0.0, 3.854, 4.769], [-3.854, 3.854, 4.769], [0.0, 0.0, 4.769], [-3.855, 1.926, 6.134], [-3.856, 5.78, 6.128], [-0.002, 1.927, 6.132], [-5.781, 5.761, 7.489], [-1.931, 5.793, 7.487], [-1.926, 1.938, 7.493], [1.959, 3.838, 8.822], [-1.975, 3.879, 8.849], [-5.777, 3.844, 8.887], [0.007, 3.887, 10.1], [-3.852, 7.637, 10.243], [-3.879, 3.898, 10.293], [-0.054, 1.978, 11.461], [-3.696, 1.88, 11.587], [-3.924, 5.795, 11.77], [-1.771, 5.099, 13.136], [-1.727, 1.637, 13.383], [1.558, 2.209, 13.458], [-2.18, 3.377, 14.473], [0.981, 4.031, 14.502], [0.124, 1.083, 14.603], [-1.536, 6.319, 14.698], [-4.63, 5.609, 14.833], [-3.515, 1.998, 15.828], [-5.868, 4.244, 15.863], [-0.389, 2.866, 15.902], [2.698, 3.618, 15.92], [-2.851, 5.041, 15.92], [-3.287, 6.856, 17.227], [-4.095, 3.757, 17.2], [-1.73, 1.541, 17.19], [1.362, 2.267, 17.212], [-0.966, 4.615, 17.189], [0.821, 4.073, 18.502], [0.036, 0.986, 18.519], [-1.498, 6.345, 18.515], [-2.258, 3.282, 18.499], [-4.598, 5.589, 18.531], [2.594, 3.528, 19.818], [-5.894, 4.285, 19.825], [-3.552, 1.996, 19.824], [-0.473, 2.774, 19.814], [-2.796, 5.057, 19.829], [-1.006, 4.554, 21.123], [-1.765, 1.465, 21.124], [-3.343, 6.846, 21.111], [-4.105, 3.771, 21.116], [1.296, 2.23, 21.123], [0.795, 4.056, 22.452], [-0.027, 0.957, 22.427], [-1.504, 6.296, 22.41], [-2.276, 3.244, 22.446], [-4.646, 5.543, 22.408]]}, "structure_relaxed_in_r2scan": {"lattice_angstrom": [[3.854, 3.854, 0.0], [-7.707, 3.854, 0.0], [2.019, -1.746, 38.227]], "species": ["Hf", "Hf", "Hf", "Hf", "Hf", "N", "N", "N", "N", "N", "Hf", "Hf", "Hf", "Ga", "P", "P", "P", "Ga", "Ga", "Ga", "P", "P", "P", "Ga", "Ga", "Ga", "P", "P", "P", "Ga", "Ga", "Ga", "P", "P", "P", "Ga", "Ga", "Ga", "P", "P", "P", "Ga", "Ga", "Ga", "P", "P", "P", "Ga", "Ga", "Ga", "P", "P", "P", "Ga", "Ga", "Ga", "P", "P", "P", "Ga", "Ga", "Ga", "P", "P", "P", "Hf", "Hf", "Hf", "N", "N", "N", "N", "N", "Hf", "Hf", "Hf", "Hf", "Hf", "N", "N", "N", "N", "N", "Hf", "Hf", "Hf", "Hf", "Hf", "N", "N", "N", "N", "N", "Hf", "Hf", "Hf", "Hf", "Hf", "N", "N", "N", "N", "N"], "cartesian_positions_angstrom": [[-0.269, 2.081, -14.571], [2.813, 2.932, -14.457], [0.572, 5.196, -14.433], [-2.452, 4.579, -14.387], [-5.478, 3.717, -14.364], [-3.062, 6.333, -13.443], [-3.677, 3.207, -13.255], [1.476, 1.659, -13.278], [-0.718, 3.856, -13.236], [-1.484, 0.834, -13.159], [-7.361, 4.061, -12.018], [-1.994, 2.58, -11.992], [0.956, 3.407, -11.969], [-4.68, 3.684, -11.374], [-3.899, 5.77, -10.388], [0.06, 5.493, -10.297], [-0.05, 1.886, -10.112], [-1.991, 5.743, -8.953], [-5.71, 5.816, -8.853], [-1.992, 1.937, -8.768], [-5.775, 3.834, -7.554], [-1.954, 3.884, -7.481], [1.934, 3.851, -7.454], [-3.881, 3.855, -6.132], [0.026, 0.0, -6.135], [-0.011, 3.852, -6.125], [-3.854, 5.781, -4.769], [0.0, 1.927, -4.769], [-3.854, 1.927, -4.769], [-1.927, 1.927, -3.406], [-1.927, 5.781, -3.406], [1.927, 1.927, -3.406], [-1.927, 3.854, -2.044], [-5.781, 3.854, -2.044], [1.927, 3.854, -2.044], [0.0, 0.0, -0.681], [0.0, 3.854, -0.681], [-3.854, 3.854, -0.681], [0.0, 1.927, 0.681], [-3.854, 1.927, 0.681], [-3.854, 5.781, 0.681], [-1.927, 5.781, 2.044], [1.927, 1.927, 2.044], [-1.927, 1.927, 2.044], [-5.781, 3.854, 3.406], [1.927, 3.854, 3.406], [-1.927, 3.854, 3.406], [0.0, 3.854, 4.769], [-3.854, 3.854, 4.769], [0.0, 0.0, 4.769], [-3.854, 1.928, 6.136], [-3.853, 5.782, 6.127], [0.003, 1.93, 6.13], [-5.779, 5.767, 7.495], [-1.933, 5.796, 7.498], [-1.92, 1.948, 7.498], [1.967, 3.849, 8.82], [-1.972, 3.886, 8.861], [-5.772, 3.853, 8.894], [0.019, 3.912, 10.109], [-3.854, 7.646, 10.254], [-3.877, 3.907, 10.314], [-0.046, 1.999, 11.44], [-3.713, 1.886, 11.602], [-3.917, 5.808, 11.779], [-1.793, 5.07, 13.141], [-1.714, 1.6, 13.365], [1.544, 2.217, 13.454], [-2.19, 3.326, 14.504], [0.943, 4.021, 14.523], [0.113, 1.081, 14.609], [-1.541, 6.3, 14.697], [-4.618, 5.597, 14.816], [-3.51, 1.951, 15.792], [-5.886, 4.23, 15.844], [-0.379, 2.846, 15.888], [2.702, 3.6, 15.894], [-2.877, 5.033, 15.912], [-3.28, 6.837, 17.221], [-4.103, 3.754, 17.201], [-1.752, 1.538, 17.186], [1.356, 2.261, 17.214], [-0.995, 4.591, 17.193], [0.8, 4.054, 18.51], [0.01, 0.961, 18.487], [-1.485, 6.342, 18.487], [-2.254, 3.264, 18.505], [-4.6, 5.611, 18.542], [2.589, 3.531, 19.814], [-5.897, 4.289, 19.801], [-3.552, 1.992, 19.818], [-0.467, 2.753, 19.82], [-2.801, 5.042, 19.794], [-1.035, 4.574, 21.108], [-1.755, 1.44, 21.108], [-3.313, 6.845, 21.079], [-4.099, 3.763, 21.108], [1.316, 2.234, 21.109], [0.798, 4.056, 22.431], [-0.015, 0.968, 22.41], [-1.499, 6.301, 22.411], [-2.274, 3.244, 22.429], [-4.637, 5.535, 22.386]]}}], "notes_on_the_results": {"notes": ["in cell 1 the two interfaces together are rich in the semiconductor's anions, as the search could choose among a face's endings and add atoms; a real contact with fewer to draw on could have another barrier", "the search could add or remove atoms at the chemical potentials given, as if from a reservoir, and the interface energy includes what that gained; had the two crystals been their only source, with pure elements left over, the same cells would give 1.80 J/m², or less if those elements reacted in turn"]}, "run_times": ["structure search with the learned potential PET-MAD, 4 runs (103 to 199 atoms): 497 to 743 s each on 16 vCPUs (AMD EPYC, Intel Xeon).", "r²SCAN relaxation in our DFT code (103 atoms): 155 s on 16 vCPUs (AMD EPYC).", "r²SCAN single point in our DFT code (103 atoms): 435 s on 16 vCPUs (AMD EPYC)."]}